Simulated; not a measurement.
{"formula": "CaTi2O5", "space_group": "Cmcm", "property": "relaxed structure and formation energy", "method": {"name": "r²SCAN", "program": "dft", "known_error": "On oxides and halides in our tests, it missed measured formation enthalpies by 0.07 eV per atom and volumes by 1% on average. Its competing phases and elements may have used any of our builds. Put on one zero, their energies agreed within 0.13 meV per atom in nine of ten, but about one magnetic run in fifty ended in another state."}, "notes": ["A learned potential took the relaxation's first steps, and DFT finished it. No distortion of lower symmetry was looked for, except any that an order of spins or orbitals brings, so the crystal may be unstable against one.", "The hull is built from a list of measured and predicted phases of these elements, in the same method. Most of those were relaxed by a learned potential and then loosely by DFT, which in a few left the potential's cell as it was.", "In our tests the cohesive energies of 22 transition metals missed by 0.4 eV per atom on average, and a compound carries its elements' errors in proportion.", "A label such as O1 counts that element's sites, in the structure's order.", "The formation energy is relative to fcc Ca, ω-Ti (lower in r²SCAN than its usual form) and O₂ molecules.", "The relaxed crystal is itself among the listed phases, one from the Materials Project.", "In a wide-gap oxide of Ti, V, Nb, Ta, Mo or W, the gap in r²SCAN is typically 0 to 15% below the measured edge of absorption, by our tests."], "caution": "Some of these results are doubtful; see the notes after them.", "values": {"formation_energy_eV_per_atom": -3.3, "energy_above_hull_meV_per_atom": 108, "cohesive_energy_eV_per_atom": 6.51, "band_gap_eV": 3.38, "gap_is_direct": false, "least_direct_gap_eV": 3.41, "density_g_per_cm3": 3.02, "volume_Å3_per_atom": 14.83, "magnetic_order": "none", "dimensions_of_bonding": 3, "is_polar": false, "nearest_neighbours_Å": {"Ti–O": 1.67, "Ca–O": 2.24}, "neighbours": {"Ca": "6 O (2 at 2.24, 2 at 2.29 and 2 at 2.54 Å)", "Ti": "5 O (1 at 1.67 and 4 at 1.96 to 2.01 Å) [TiO₅ square pyramid]", "O1": "2 Ti at 1.96 Å (126° apart) and 2 Ca at 2.29 Å", "O2": "1 Ti at 1.67 Å and 1 Ca at 2.24 Å", "O3": "3 Ti (2 at 2.00 and 1 at 2.01 Å) and 1 Ca at 2.54 Å"}, "shortest_distances_of_other_pairs_Å": {"Ti–Ti": 3.07, "Ca–Ti": 3.37, "Ca–Ca": 3.77}, "lowest_mixture_of_other_formulas": [{"formula": "CaTiO3", "space_group": "Pnma", "share_of_atoms": 0.625, "formation_energy_eV_per_atom": -3.447, "structure_is_from": "the Materials Project"}, {"formula": "TiO2", "space_group": "I4_1/amd", "share_of_atoms": 0.375, "formation_energy_eV_per_atom": -3.326, "structure_is_from": "the Materials Project"}], "energy_above_that_mixture_meV_per_atom": 102}, "structure": {"cell": {"a": 3.769, "b": 11.017, "c": 11.428}, "sites": [["Ca", "4c", 0, 0.095, 0.25], ["Ti", "8f", 0, 0.2065, 0.5973], ["O", "4c", 0, 0.7126, 0.25], ["O", "8f", 0, 0.0567, 0.6201], ["O", "8f", 0, 0.2378, 0.0758]], "relaxed_in": "r²SCAN", "before_relaxation": {"source": "a calculated one from the Materials Project", "space_group": "Cmcm", "cell": {"a": 3.815, "b": 11.1, "c": 11.506}, "sites": [["Ca", "4c", 0, 0.0985, 0.25], ["Ti", "8f", 0, 0.2049, 0.5969], ["O", "4c", 0, 0.7145, 0.25], ["O", "8f", 0, 0.0544, 0.6208], ["O", "8f", 0, 0.2411, 0.0757]]}}, "notes_on_the_results": {"notes": ["In a separate calculation of its elastic constants at 0 K, a strain lowered the structure's energy, so it came out mechanically unstable. These values are for it undistorted.", "Through its 6 O, Ca shares edges with 4 Ti, and corners with 2 Ca (Ca–O–Ca 111°) and 4 Ti. Through its 5 O, Ti shares edges with 2 Ca and 2 Ti, and corners with 2 Ca and 3 Ti (Ti–O–Ti 126 to 141°).", "The crystal lies 108 meV per atom above another structure of this formula, one built by analogy with a form of CaGe₂O₅, in space group Pbam. That structure has a formation energy of −3.408 eV per atom and 11.8 Å³ per atom, and is listed with 32 atoms in its primitive cell. On its own mesh of k-points, that structure's gap is 3.1 eV in r²SCAN.", "The TiO₂ in the mixture lies 14 meV per atom below its usual form, which is in space group P4_2/mnm (COD 9001681).", "No moments survive from a start with parallel spins.", "The band gap is indirect, from Γ to the zone-boundary point k = (0, 1, 0). The least direct gap lies at Γ. Here k is in the reciprocal axes of the conventional cell."]}, "run_times": {"relaxation_and_ground_state": ["The learned potential PET-MAD, first guess at the structure, which DFT may not use (16 atoms): 11 s on 4 vCPUs (Intel Xeon).", "r²SCAN single point, 2 runs (16 atoms): 15 s (48 k-points, spin-polarised) and 17 s (180 k-points) on 4 vCPUs (AMD EPYC).", "r²SCAN relaxation (16 atoms, 48 k-points, 6 steps): 17 s on 4 vCPUs (AMD EPYC).", "r²SCAN single point with band energies (16 atoms, 40 k-points, bands at 66 k-points): 11 s on 16 vCPUs (AMD EPYC).", "r²SCAN single point with band energies (16 atoms, 40 k-points, bands at 8 k-points): 10 s on 4 vCPUs (AMD EPYC).", "Together these used 7.6 vCPU-minutes."]}}